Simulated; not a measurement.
{"formula": "Ag2HgGeTe4", "space_group": "I-4", "property": "Seebeck coefficient against doping and temperature", "of": {"carriers": "electrons"}, "method": {"name": "Boltzmann equation at a constant relaxation time, on HSE06's bands with spin–orbit coupling, as our own script fitted them to its levels and r²SCAN's", "program": "The DFT code and BoltzTraP2 26.3.1", "known_error": "In our tests on five undoped semimetals at 300 K, it had the wrong sign in two, and missed the measured coefficients by 8 to 79 μV/K, while it gave another, Fe₂VAl, a false gap of about 1 eV. In later tests with the DFT code on ScAs and WSi₂, whose bands overlap by over 1 eV, it had the right signs, and missed their small coefficients by up to 7 μV/K. In our tests on 16 doped crystals with gaps under 1 eV in r²SCAN, it missed 66 measured coefficients by 20 μV/K in the median, and nine in ten by under 70."}, "notes": ["BoltzTraP2 interpolated the bands from 209 k-points that symmetry leaves distinct, and misses further points near the edges by about 2 meV.", "The undoped values hang on the gap, and the coefficient above all on the assumption that electrons and holes have the same relaxation time. At 300 K they hold only for a perfect crystal, since a real one's defects can outnumber so few carriers.", "Each mass is that of one parabolic band with as many electrons and the same conductivity or Seebeck coefficient. Those are of the electrons alone, and count the undoped crystal's own among them.", "The values without an axis are for grains of all orientations side by side.", "While one sign of carrier conducts, the coefficient depends on how the relaxation time changes with energy, and not on its length. The second set of values has scattering in proportion to the density of states, which in doped crystals missed measurements by more, nearly always falling short, and sometimes had the wrong sign.", "Doping only moves the Fermi level in the static crystal's bands, which is crude at 10²¹ per cm³. Phonon drag and polarons are left out, and whether the crystal can be so doped or so heated isn't calculated.", "The remaining notes are on the crystal's structure and ground state.", "r²SCAN+rVV10 puts Cu's and Ag's filled d levels too high, so such a compound's gap is typically 0.6 to 1.1 eV too narrow, and can close.", "With spin–orbit coupling a gap in r²SCAN+rVV10 is usually too narrow, so it needn't be nearer the real one than the gap without."], "caution": "Some of these results are doubtful; see the notes after them.", "structure": {"cell": {"a": 6.38, "c": 12.457}, "sites": [["Ag", "2a", 0, 0, 0], ["Ag", "2c", 0, 0.5, 0.25], ["Hg", "2b", 0, 0, 0.5], ["Ge", "2d", 0, 0.5, 0.75], ["Te", "8g", 0.2333, 0.2568, 0.8696]], "relaxed_in": "r²SCAN+rVV10", "starting_structure": "a calculated one, made by putting other elements into a structure from the Materials Project or the Crystallography Open Database and relaxing it with the learned potential PET-OMat"}, "values": {"net_doping_per_cm3": [1e+18, 1e+19, 1e+20, 1e+21], "seebeck_coefficient_microvolt_per_K": {"300 K": [-134, -48, -56, null], "600 K": [-223, -116, -100, null], "900 K": [-171, -193, -142, null]}, "seebeck_coefficient_with_scattering_by_density_of_states_microvolt_per_K": {"300 K": [-73, 0, 41, null], "600 K": [-144, -16, 76, null], "900 K": [-157, -61, 54, null]}, "seebeck_coefficient_by_axis_microvolt_per_K": {"a": {"300 K": [-135, -48, -61, null], "600 K": [-225, -120, -110, null], "900 K": [-180, -202, -155, null]}, "c": {"300 K": [-133, -48, -45, null], "600 K": [-220, -110, -75, null], "900 K": [-151, -172, -107, null]}}, "conductivity_over_relaxation_time_1e18_per_ohm_m_s": {"300 K": [0.43, 2.6, 10, null], "600 K": [0.35, 2.2, 9.2, null], "900 K": [0.54, 1.6, 7.9, null]}, "conductivity_over_relaxation_time_by_axis_1e18_per_ohm_m_s": {"a": {"300 K": [0.42, 2.6, 11, null], "600 K": [0.35, 2.2, 9.9, null], "900 K": [0.54, 1.7, 8.6, null]}, "c": {"300 K": [0.43, 2.6, 9.2, null], "600 K": [0.35, 2.2, 7.9, null], "900 K": [0.53, 1.6, 6.4, null]}}, "undoped_seebeck_coefficient_microvolt_per_K": {"300 K": -424, "600 K": -205, "900 K": -127}, "undoped_seebeck_coefficient_with_scattering_by_density_of_states_microvolt_per_K": {"300 K": -528, "600 K": -256, "900 K": -176}, "undoped_seebeck_coefficient_by_axis_microvolt_per_K": {"a": {"300 K": -431, "600 K": -209, "900 K": -137}, "c": {"300 K": -412, "600 K": -197, "900 K": -106}}, "undoped_conductivity_over_relaxation_time_1e18_per_ohm_m_s": {"300 K": 0.0016, "600 K": 0.1, "900 K": 0.46}, "undoped_conductivity_over_relaxation_time_by_axis_1e18_per_ohm_m_s": {"a": {"300 K": 0.0016, "600 K": 0.099, "900 K": 0.46}, "c": {"300 K": 0.0017, "600 K": 0.1, "900 K": 0.45}}, "undoped_carriers_of_each_sign_per_cm3": {"300 K": 2900000000000000.0, "600 K": 2.4e+17, "900 K": 1.8e+18}, "fermi_level_above_the_conduction_band_bottom_eV": {"300 K": [0.06, 0.23, 0.43, null], "600 K": [0.01, 0.19, 0.4, null], "900 K": [-0.02, 0.12, 0.35, null]}, "conductivity_mass_in_electron_masses": {"300 K": [0.066, 0.11, 0.27, null], "600 K": [0.084, 0.13, 0.31, null], "900 K": [0.14, 0.18, 0.36, null]}, "seebeck_mass_in_electron_masses": {"300 K": [0.052, 0.075, 0.41, null], "600 K": [0.065, 0.1, 0.39, null], "900 K": [0.11, 0.15, 0.41, null]}, "highest_power_factor_over_relaxation_time_1e10_W_per_m_K2_s": {"300 K": 3.3, "600 K": 11, "900 K": 21}, "doping_at_that_power_factor_per_cm3": {"300 K": 1e+20, "600 K": 3e+20, "900 K": 4e+20}, "seebeck_coefficient_at_that_power_factor_microvolt_per_K": {"300 K": -52, "600 K": -81, "900 K": -108}, "with_a_coefficient_of_at_least_100_microvolt_per_K": {"highest_power_factor_over_relaxation_time_1e10_W_per_m_K2_s": {"300 K": 0.77, "600 K": 9.3}, "doping_at_that_power_factor_per_cm3": {"300 K": 1e+18, "600 K": 1e+20}, "seebeck_coefficient_at_that_power_factor_microvolt_per_K": {"300 K": -130, "600 K": -100}}, "gap_of_these_bands_eV": 0.33}, "ground_state": {"method": "r²SCAN+rVV10", "program": "dft", "energy_above_hull_meV_per_atom": 7, "magnetic_order": "none"}, "notes_on_the_results": {"notes": ["The bands are r²SCAN's, corrected by a fit to HSE06's own levels at 47 k-points. Near the edges the fit misses a point that is left out of it by about 12 meV, on average.", "The bands have a gap of 0.33 eV, against next to no gap or overlap in r²SCAN with spin–orbit coupling. HSE06 was made self-consistent on a thin k-mesh, which can widen a narrow gap by about 0.05 eV.", "Within 0.3 eV of their bottom, the conduction bands have minima at Γ (one valley).", "The undoped crystal's own electrons and holes change the coefficient by 10 μV/K or more up to 10¹⁸ per cm³ at 600 K and up to 10¹⁸ at 900 K, and the second set's often at heavier doping and lower temperature too. Those values hang on the gap, and on giving electrons and holes the same relaxation time.", "A null Seebeck coefficient at one doping is where the Fermi level would lie over 0.5 eV beyond the gap, which wasn't calculated.", "The highest power factor is sought among the dopings of 10¹⁷ to 10²¹ per cm³ that give the coefficient the carriers' own sign, and leave the Fermi level within 0.5 eV of the gap. At 600 and 900 K it is still rising at one of those limits. At 300 and 600 K its coefficient is under 100 μV/K in size, so the carriers' own conduction of heat would leave a poor thermoelectric."]}, "run_times": {"this_property": ["r²SCAN single point, 2 runs (8 atoms): 9 s (36 k-points) and 10 s (144 k-points) on 4 vCPUs (AMD EPYC).", "r²SCAN single point with band energies, 3 runs (8 atoms, 5×5×5 k-mesh): from 13 s (bands at 3 k-points) to 38 s (bands at 80 k-points) on 4 vCPUs (AMD EPYC), summing to 65 s.", "r²SCAN+SOC single point with band energies, 8 runs (8 atoms, 75 k-points): from 10 s (bands at 4 k-points) to 42 s (bands at 66 k-points) on 16 vCPUs, summing to 3.4 min.", "Gaussian-process model of a hybrid's correction to the bands, 4 runs: 1 s each on 4 vCPUs (Intel Xeon), summing to 4 s.", "HSE06+SOC single point with band energies, 3 runs (8 atoms, 16 k-points, light settings): from 3.5 min (bands at 18 k-points) to 5.0 min (bands at 12 k-points) on 16 vCPUs (AMD EPYC), summing to 13 min.", "BoltzTraP2, band interpolation and Boltzmann transport (8 atoms, 8 bands, 209 irreducible k-points): 8 s on 4 vCPUs (Intel Xeon).", "BoltzTraP2, band interpolation and search for valleys (8 atoms, 8 bands, 209 irreducible k-points): 7 s on 4 vCPUs (Intel Xeon).", "Together these used 4.4 vCPU-hours."]}}